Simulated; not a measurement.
{"formula": "BaV6O11", "space_group": "P6_3/mmc", "property": "relaxed structure and ground state", "method": {"name": "revPBE", "program": "dft", "in_general": "The crystal is relaxed with density functional theory in a plane-wave PAW code, using revPBE, a GGA functional, with spin. DFT starts from a learned potential's guess (PET-MAD or PET-OMat) where that lies near the starting structure, and from the starting structure too where the guess goes far. A few collinear magnetic orders are tried wherever a moment survives, and the relaxation keeps the starting symmetry unless such an order lowers it. All this is at 0 K, for perfectly ordered crystals, without zero-point energy, spin–orbit coupling, a Hubbard U or long-range dispersion forces.", "caveats": ["The ground state's runs didn't search the filling of the open d or f shell, so a state of lower energy, perhaps with a gap, may have been missed."]}, "structure": {"cell": {"a": 5.865, "c": 13.43}, "sites": [["Ba", "2c", "1/3", "2/3", 0.25], ["V", "2d", "1/3", "2/3", 0.75], ["V", "4e", 0, 0, 0.1464], ["V", "6g", 0.5, 0, 0], ["O", "4f", "1/3", "2/3", 0.5861], ["O", "6h", 0.8487, 0.6974, 0.25], ["O", "12k", 0.1699, 0.3398, 0.0791]], "relaxed_in": "revPBE", "starting_structure": "a calculated one from the Materials Project", "before_relaxation": {"space_group": "P6_3/mmc", "cell": {"a": 5.818, "c": 13.258}, "sites": [["Ba", "2c", "1/3", "2/3", 0.25], ["V", "2d", "1/3", "2/3", 0.75], ["V", "4e", 0, 0, 0.1467], ["V", "6g", 0.5, 0, 0], ["O", "4f", "1/3", "2/3", 0.5859], ["O", "6h", 0.8505, 0.701, 0.25], ["O", "12k", 0.1703, 0.3406, 0.0788]]}}, "values": {"volume_Å3_per_atom": 11.11, "density_g_per_cm3": 5.14, "formation_energy_eV_per_atom": -2.271, "band_gap_eV": 0.0, "magnetic_order": "ferromagnetic", "net_spin_moment_μB_per_formula_unit": 10.0, "largest_atomic_spin_moment_μB": 1.34}, "notes_on_the_results": {"notes": ["Relaxed BaV₆O₁₁: space group P6_3/mmc, 36 atoms in the primitive cell, 11.11 Å³ per atom, 5.14 g/cm³", "Neighbours: Ba has 12 O (6 at 2.83 and 6 at 2.94 Å) [BaO₁₂ anticuboctahedron]. V1 has 5 O (3 at 1.85 and 2 at 2.20 Å) [VO₅ trigonal bipyramid]. V2 and V3 have 6 O at 1.95 to 2.07 Å [VO₆ octahedron, angles 80 to 100°]. O1 has 4 V (3 at 2.05 and 1 at 2.20 Å). O2 has 3 V (1 at 1.85 and 2 at 2.07 Å) and 2 Ba at 2.94 Å. O3 has 3 V (1 at 1.95 and 2 at 1.99 Å) and 1 Ba at 2.83 Å. The shortest V–V distance is 2.78 Å and Ba–V 3.39 Å.", "Formation energy: −2.271 eV per atom, from bcc Ba (space group Im-3m), bcc V (space group Im-3m) and O₂ molecules.", "Magnetism: ferromagnetic, with a net moment of 10.00 μB per formula unit (μ₀M = 0.583 T). The moments within atomic spheres, whose radii are about 0.4 of each atom's shortest bond and so grow with it, are V1 1.26, V2 1.34, V3 1.27, O2 −0.03, O3 −0.05 μB.", "This is the lowest state found from 13 collinear starts. On the structure relaxed from parallel spins, rougher runs with fewer k-points give the states these energies in meV per V, by the share of pairs that are opposed: parallel, 0; none of V2–V2 at 2.78 Å, 2/3 of V3–V3 at 2.93 Å, 1/3 of V2–V3 at 3.53 Å and none of V1–V2 at 3.66 Å, +25; all of V2–V2 at 2.78 Å, none of V3–V3 at 2.93 Å, none of V2–V3 at 3.53 Å and half of V1–V2 at 3.66 Å, +26. With each relaxed and with the full k-points, the best other state lies 20 meV per V higher. The list leaves out further states, from +42 up.", "The V ions lie on a symmetry axis with their d level partly filled, and no run started from a Jahn–Teller distortion that alternates from ion to ion. So revPBE could have missed a gap that needs such a distortion, or an order of the orbitals or charges.", "Band gap (revPBE): none, so it is a metal. The density of states at the Fermi level, averaged over about 0.1 eV, is 0.64 per eV per atom. Its spin polarisation is 100%, in favour of the majority spin. It is a half-metal: the minority spin has a gap of 2.98 eV, with the Fermi level 2.63 eV above the gap's lower edge."]}, "run_times": {"this_calculation": ["The learned potential PET-OMat, first guess at the structure, which DFT may not use (36 atoms): 14 s on 4 vCPUs (Intel Xeon).", "revPBE single point, 6 runs (36 atoms): from 14 s (75 k-points, light settings) to 31 s (32 k-points, spin-polarised) on 4 vCPUs, summing to 2.4 min.", "revPBE single point, 13 runs (spin-polarised): from 9 s (36 atoms, 108 k-points, light settings) to 1.8 min (36 atoms, 252 k-points) on 16 vCPUs, summing to 7.6 min.", "revPBE relaxation, 3 runs (36 atoms, 147 k-points, spin-polarised): from 48 s (7 steps) to 6.7 min (10 steps) on 16 vCPUs, summing to 8.4 min.", "revPBE single point with band energies, 2 runs (36 atoms, 324 k-points, spin-polarised): 17 s (bands at 3 k-points) and 5.1 min (bands at 72 k-points) on 16 vCPUs.", "Together these used 5.9 vCPU-hours."]}}